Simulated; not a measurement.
{"formula": "BaAu6Sn2", "space_group": "P4/mmm", "property": "electric field gradients and quadrupole couplings", "method": {"name": "r²SCAN", "program": "dft", "known_error": "These runs use's own PAW data, which differ from the ground state's."}, "notes": ["The gradients are for atoms at rest. Vzz is the tensor's principal value of largest size. A coupling is the size of eQVzz/h, for the isotope's tabulated quadrupole moment Q (Stone, IAEA, INDC(NDS)-0833, 2021). A site's number counts its element's sites in the structure's order.", "Spin–orbit coupling is left out, which can move the gradients at and beside Au and Sn. In our tests it moved some heavy elements' by next to nothing, and Bi's in Bi₂Se₃ by over half."], "caution": "Some of these results are doubtful; see the notes after them.", "structure": {"cell": {"a": 4.859, "c": 8.659}, "sites": [["Ba", "1a", 0, 0, 0], ["Au", "1b", 0, 0, 0.5], ["Au", "1d", 0.5, 0.5, 0.5], ["Au", "4i", 0, 0.5, 0.3184], ["Sn", "2h", 0.5, 0.5, 0.1689]], "relaxed_in": "r²SCAN", "starting_structure": "a guess, made by putting other elements into a known structure and scaling its cell"}, "values": {"sites": {"Ba": {"Vzz_1e21_V_per_m2": -2.38, "asymmetry": 0.0, "isotope": "137Ba", "quadrupole_coupling_size_MHz": 13.6, "highest_NQR_line_MHz": 6.78}, "Au1": {"Vzz_1e21_V_per_m2": 6.9, "asymmetry": 0.0, "Vzz_axis": "along c", "isotope": "197Au", "quadrupole_coupling_size_MHz": 91.3, "highest_NQR_line_MHz": 45.6}, "Au2": {"Vzz_1e21_V_per_m2": 3.65, "asymmetry": 0.0, "Vzz_axis": "along c (towards a neighbouring Sn)", "isotope": "197Au", "quadrupole_coupling_size_MHz": 48.3, "highest_NQR_line_MHz": 24.2}, "Au3": {"Vzz_1e21_V_per_m2": 10.1, "asymmetry": 0.09, "Vzz_axis": "at right angles to c", "isotope": "197Au", "quadrupole_coupling_size_MHz": 134, "highest_NQR_line_MHz": 67.1}, "Sn": {"Vzz_1e21_V_per_m2": 8.01, "asymmetry": 0.0}}}, "ground_state": {"method": "r²SCAN", "program": "dft", "energy_above_hull_meV_per_atom": 52, "magnetic_order": "none"}, "notes_on_the_results": {"notes": ["At Au2, a coarser mesh of k-points changes the gradient by 18%.", "At Au3, a coarser mesh of k-points changes the gradient by 6%.", "By Löwdin's projections in the DFT code, Au1's d orbitals hold 9.81 electrons, and dxy + dx²−y² − (dxz + dyz)/2 − dz² is −0.01, with z along the axis of Vzz; Au2's d orbitals hold 9.73 electrons, and dxy + dx²−y² − (dxz + dyz)/2 − dz² is +0.04, with z along the axis of Vzz; Au3's d orbitals hold 9.72 electrons, and dxy + dx²−y² − (dxz + dyz)/2 − dz² is −0.07, with z along the axis of Vzz. These counts move charge from anions to cations, so they compare only between sites with like neighbours, and to about 0.03 electron. A positive imbalance makes Vzz more positive, but uneven p orbitals, which aren't counted, often outweigh it.", "The gradient at Au1, Au2 and Au3 is less sure than the known error says. Those of linear gold(I) were 11 to 38% too small, and those of square-planar gold(III) up to 1.9 mm/s off, most of all where the measured one is near zero.", "At Ba and Sn, a coarser mesh of k-points may change the gradient by up to a quarter, or by 0.04 × 10²¹ V/m² where it is small."]}, "run_times": {"this_property": ["r²SCAN single point with electric field gradients (9 atoms, 1,960 k-points): 2.2 min on 4 vCPUs (Intel Xeon).", "r²SCAN single point with electric field gradients on a coarser k-mesh as a check (9 atoms, 968 k-points): 54 s on 4 vCPUs (Intel Xeon).", "r²SCAN single point (9 atoms, 392 k-points): 22 s on 4 vCPUs (AMD EPYC).", "Together these used 14 vCPU-minutes."]}}